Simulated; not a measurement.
{"reaction": "[AsO₂(OH)₂]⁻ + H₄SiO₄ ⇌ [AsO₂(H₃SiO₄)(OH)]⁻ + H₂O", "what": "Exchange of hydroxide, oxide or water for H₄SiO₄, to give As(V) with 1 × silicate, at a net charge of −1", "ligand": {"name": "silicate", "as_a_neutral_molecule": "H₄SiO₄", "SMILES_without_its_movable_protons,_and_with_its_donors_numbered": "[O-:1][Si]([O-:2])([O-:3])[O-:4]"}, "about": "An equilibrium in water at 25 °C and infinite dilution, of the sort that decides what wet etches, cleans and polishes dissolve and keep in solution. A complex here has one central atom, and is given in its lowest form found, with whatever number of bound waters that has. Ions and ligands are crossed to fill series, so many of these species would really precipitate, polymerise or react further, or form too slowly to be seen, and none of that is considered.", "series": ["Exchange of hydroxide, oxide or water for H₄SiO₄, to give M(V) with 1 × silicate, at a net charge of −1", "Exchange of hydroxide, oxide or water for L, with a charge of 0, to give As(V) with 1 × L, at a net charge of −1", "Exchange of hydroxide, oxide or water for H₄SiO₄, to give As(V) with n × silicate, at a net charge of −1", "Exchange of hydroxide, oxide or water for H₄SiO₄, to give As(V) with 1 × silicate, at a net charge of q"], "method": {"solvent": "There are two models of the water, both inside a continuum. The fuller one gives each solute 12 explicit outer waters, beyond any that are bound to its centre. The other has no outer waters. The continuum has no hydrogen bonds, and hydrates small or highly charged ions too weakly, so without outer waters a reaction that neutralises charge is often too favourable by many powers of ten.", "structures": "The learned potential OrbMol-v2, with a cheap continuum and corrections from DFT, searched the number of bound waters, the donors, the protons' places, the shape and the conformation. The lowest forms were then relaxed in B3LYP-D4 by PySCF, in C-PCM water with SMD's radii, with def2-SVP on H to F, def2-TZVP on heavier atoms (less the main groups' f functions), and diffuse functions on N, chalcogens and halogens. They were ranked by their free energy in ωB97M-V, the main method, less 8 kJ/mol for each bound water, which is our estimate of its gain from outer waters. The lowest was given outer waters, as were any close second and any likely form with one or two more bound waters, which may last only among outer ones. The lowest of those was then taken, by that method and the potential's vibrations, or by DFT's own where those were in doubt. It's used in every method. The model with no outer waters uses the form from which that cluster was begun, which needn't be its own lowest. Except under its clusters, a species is described below as it is with no outer waters.", "outer_waters": "The learned potential searched about 250 arrangements of the outer waters on that form, and B3LYP-D4 relaxed the whole of the likeliest cluster in which the solute keeps its protons and ligands. Its vibrations are from one-sided differences of DFT's forces, less the potential's estimate of their anharmonic error. A solute X has the chemical potential of X(H₂O)₁₂, less that of (H₂O)₁₂ at a twelfth of the liquid's concentration. One minimum so stands for the liquid's many arrangements. Bound waters may come off as it relaxes, which leaves more than 12 outer ones, and those further ones are subtracted at water's own chemical potential. The solute's conformation isn't searched again among the waters, so it may keep an inner hydrogen bond that they would really open. A free ligand, or an ion with only water's ligands, usually has the mean of two or three independent searches. Any CCSD(T) value with outer waters is ωB97M-V's, plus what CCSD(T) changes in the reaction without them, in which each proton is for this counted as H₃O⁺ less H₂O. There is none if a species has another form among the waters.", "free_energies": "All methods share the terms for nuclear motion: a rigid rotor with B3LYP-D4's unscaled harmonic vibrations, from differences of its forces, with Grimme's free-rotor entropy for modes under about 100 cm⁻¹. Small imaginary wavenumbers, which waters' nearly free turns often give, count as real. The terms include the spin's multiplicity and the symmetry number, which for a complex and its clusters is that of its donors on the nearest ideal polyhedron, halved if it's chiral and its ligand isn't. A linear complex has the whole molecule's, if that is larger. Other forms, conformers and orbital degeneracy aren't counted. Solutes are at 1 mol/L, and water is the pure liquid.", "energies": "Final energies are single points by PySCF, in the def2-TZVPD basis with density fitting, in SMD's continuum of water at 25 °C, with SMD18's radii for Br and I and at least 2 Å for each metal. Elements past Kr have def2's scalar-relativistic core potentials, and there is no other relativity, no spin–orbit coupling and no counterpoise correction. The second continuum is C-PCM, with 1.2 times the van der Waals radii (1.32 Å for H, and at least 2.4 Å for metals) and no surface tensions. The values in a vacuum are on the same structures. There most ions with two or more negative charges don't bind their last electrons, which only the basis holds in. CCSD(T) is a composite estimate of its basis limit in a vacuum, with ωB97M-V's solvation energy added: Hartree–Fock in quadruple zeta, MP2's correlation extrapolated from triple and quadruple zeta (both by PySCF), and Psi4's DLPNO-CCSD(T) less its local MP2 in triple zeta, with its normal cut-offs, but for a tight one on pairs and looser ones on triples. The bases are jun-cc-pV(n+d)Z for H, B to F and Al to Cl, cc-pwCVnZ for the d block, and aug-cc-pwCVnZ less its highest diffuse shell for the heavier p block, with core potentials from Cu on. The d block's outer cores and the heavier p block's d shells are correlated, and other cores are frozen. On 14 small reactions of ours, the local approximation was 0.014 eV (0.6% of their mean size) from canonical CCSD(T) on average, and at most 0.04 eV (3%), and bound every complex a little too weakly.", "water": "With outer waters, a water molecule's chemical potential is the step from (H₂O)₁₂ to (H₂O)₁₃, by the means of about 16 searches of each. Without them, it's that of one molecule in the continuum, at 55.34 mol/L.", "properties": "Charges, spins and Wiberg's bond orders are of ωB97M-V's orbitals in SMD, in intrinsic atomic orbitals that are built on the free atoms' Hartree–Fock orbitals. The frontier levels are that calculation's too, where the lowest empty one is often a diffuse state, and the dipole is about the centre of mass.", "tests": "Of 464 species that were searched again with twice the starts, 13 came out over 14 kJ/mol lower with outer waters, which is 2.5 powers of ten in a constant, and 13 as much higher. The largest fall was 25 kJ/mol. Of 925 searches of outer waters on ions that had several, 1 ended over 25 kJ/mol above their middle one, or the lower of two. Such a stray is left out, but wouldn't be noticed in a complex with a ligand, which nearly always has only one. In 189 reactions with no outer waters, ωB97M-V/def2-QZVPPD was 2.9 kJ/mol from the main method on average (4.2% of their free energies' mean size). In 189 reactions with no outer waters, ωB97M-V by Psi4 was 0.9 kJ/mol from the main method on average (1.3% of their free energies' mean size).", "runs": "The runs below include those on rival forms, whose warnings needn't apply to the forms that are used."}, "results": [{"model": "with 12 outer waters", "equation": "[AsO₂(OH)₂]⁻ + H₄SiO₄ ⇌ [AsO₂(H₃SiO₄)(OH)]⁻ + H₂O", "known_error": "We found too few measured constants of this sort to check it. As a rough guide, this is the check of our binding constants. Against 553 binding constants that were measured, or follow from measured constants, ωB97M-V's values with 12 outer waters were 2.5 powers of ten off on average (50% of their mean size), with a mean error of +1.8.", "scatter": "Independent searches of one solute's outer waters scatter by about 6 kJ/mol, which here is a standard deviation of about 1.3 in the value.", "log₁₀ K of exchange": {"ωB97M-V": -2.1, "PBE0-D3(BJ)": -1.9, "r²SCAN-D4": -2.9, "CCSD(T)": -2.1}, "agreement": "The 4 methods agree in sign, and span 1.0, or 48% of ωB97M-V's value. They share the structures and the model of the water, whose errors aren't in that spread."}, {"model": "with no outer waters", "equation": "[AsO₂(OH)₂]⁻ + H₄SiO₄ ⇌ [AsO₂(H₃SiO₄)(OH)]⁻ + H₂O", "known_error": "We found too few measured constants of this sort to check it. As a rough guide, this is the check of our binding constants. Against 553 binding constants that were measured, or follow from measured constants, ωB97M-V's values with no outer waters were 9.3 powers of ten off on average (185% of their mean size), with a mean error of +9.3.", "log₁₀ K of exchange": {"ωB97M-V": -0.4, "PBE0-D3(BJ)": -0.1, "r²SCAN-D4": -0.3, "LC-ωPBE-D3(BJ)": -0.2, "CCSD(T)": -0.5}, "agreement": "The 5 methods agree in sign, and span 0.4. They share the structures and the model of the water, whose errors aren't in that spread.", "in_another_continuum": {"ωB97M-V in C-PCM": 0.8}}], "free_energy's_parts_kJ_per_mol": {"ωB97M-V energy in a vacuum": -67.6, "ωB97M-V SMD solvation": 48.4, "B3LYP-D4 nuclear motion, with spin and symmetry": 21.7, "total with no outer waters": 2.5, "ωB97M-V change to the model with outer waters": 9.4, "total with 12 outer waters": 11.9}, "species": [{"species": "[AsO₂(OH)₂]⁻", "spin": "singlet", "coordination_number": 4, "shape": "tetrahedral", "bonds_to_the_centre": [{"donor": "O", "B3LYP-D4_lengths_Å": [1.654, 1.66], "ωB97M-V_bond_orders": [1.12, 1.11]}, {"donor": "OH", "B3LYP-D4_lengths_Å": [1.787, 1.787], "ωB97M-V_bond_orders": [0.69, 0.69]}], "ωB97M-V_charges_e": {"As": 2.11, "OH, on average": -0.45, "O, on average": -1.1}, "most_positive_proton": {"on": "O", "ωB97M-V_charge_e": 0.419, "B3LYP-D4_bond_length_Å": 0.973}, "ωB97M-V_levels_eV": {"highest filled": -10.244, "lowest empty": 0.754}, "ωB97M-V_dipole_D": 7.17, "ωB97M-V_SMD_solvation_energy_kJ_per_mol": -327.8, "CCSD_T1_diagnostic": 0.016, "B3LYP-D4_zero_point_energy_kJ_per_mol": 85.8, "symmetry_number": 2, "searched": {"relaxations by the learned potential": 264, "constitutions ranked by DFT": 10, "forms that DFT began to relax": 4}, "its_clusters_with_outer_waters": [{"hydrogen_bonds_given_to_the_outer_waters": 2, "hydrogen_bonds_taken_from_them": 6, "ωB97M-V_charge_on_them_e": -0.26, "B3LYP-D4_bonds_to_the_centre_Å": {"O": [1.666, 1.681], "OH": [1.752, 1.754]}, "ωB97M-V_chemical_potential_less_that_with_no_outer_waters_kJ_per_mol": -14.2}, {"hydrogen_bonds_given_to_the_outer_waters": 2, "hydrogen_bonds_taken_from_them": 8, "ωB97M-V_charge_on_them_e": -0.33, "B3LYP-D4_bonds_to_the_centre_Å": {"O": [1.673, 1.679], "OH": [1.744, 1.756]}, "ωB97M-V_chemical_potential_less_that_with_no_outer_waters_kJ_per_mol": -25.2}, {"hydrogen_bonds_given_to_the_outer_waters": 2, "hydrogen_bonds_taken_from_them": 7, "ωB97M-V_charge_on_them_e": -0.28, "B3LYP-D4_bonds_to_the_centre_Å": {"O": [1.665, 1.678], "OH": [1.757, 1.757]}, "ωB97M-V_chemical_potential_less_that_with_no_outer_waters_kJ_per_mol": -21.3}]}, {"species": "H₄SiO₄", "spin": "singlet", "the_ligands'_movable_protons_are_on": {"O": 4}, "most_positive_proton": {"on": "O", "ωB97M-V_charge_e": 0.428, "B3LYP-D4_bond_length_Å": 0.969}, "ωB97M-V_most_negative_donor's_charge_e": -0.92, "ωB97M-V_levels_eV": {"highest filled": -11.719, "lowest empty": 0.585}, "ωB97M-V_dipole_D": 0.04, "ωB97M-V_SMD_solvation_energy_kJ_per_mol": -61.8, "CCSD_T1_diagnostic": 0.011, "B3LYP-D4_zero_point_energy_kJ_per_mol": 146.7, "symmetry_number": 2, "searched": {"relaxations by the learned potential": 176, "constitutions ranked by DFT": 1, "forms that DFT began to relax": 5}, "its_clusters_with_outer_waters": [{"hydrogen_bonds_given_to_the_outer_waters": 4, "hydrogen_bonds_taken_from_them": 5, "ωB97M-V_charge_on_them_e": 0.13, "ωB97M-V_chemical_potential_less_that_with_no_outer_waters_kJ_per_mol": 3.9}, {"hydrogen_bonds_given_to_the_outer_waters": 4, "hydrogen_bonds_taken_from_them": 5, "ωB97M-V_charge_on_them_e": 0.13, "ωB97M-V_chemical_potential_less_that_with_no_outer_waters_kJ_per_mol": 3.7}, {"hydrogen_bonds_given_to_the_outer_waters": 4, "hydrogen_bonds_taken_from_them": 5, "ωB97M-V_charge_on_them_e": 0.12, "ωB97M-V_chemical_potential_less_that_with_no_outer_waters_kJ_per_mol": 6.5}]}, {"species": "[AsO₂(H₃SiO₄)(OH)]⁻", "spin": "singlet", "coordination_number": 4, "shape": "tetrahedral", "bonds_to_the_centre": [{"donor": "O of H₃SiO₄", "B3LYP-D4_lengths_Å": [1.787], "ωB97M-V_bond_orders": [0.65]}, {"donor": "O", "B3LYP-D4_lengths_Å": [1.648, 1.668], "ωB97M-V_bond_orders": [1.15, 1.06]}, {"donor": "OH", "B3LYP-D4_lengths_Å": [1.773], "ωB97M-V_bond_orders": [0.71]}], "ωB97M-V_charges_e": {"As": 2.13, "H₃SiO₄": -0.57, "OH": -0.43, "O, on average": -1.06}, "the_ligands'_movable_protons_are_on": {"O": 3}, "most_positive_proton": {"on": "O", "ωB97M-V_charge_e": 0.427, "B3LYP-D4_bond_length_Å": 0.969}, "ωB97M-V_levels_eV": {"highest filled": -10.446, "lowest empty": 0.557}, "ωB97M-V_dipole_D": 8.05, "ωB97M-V_SMD_solvation_energy_kJ_per_mol": -310.4, "CCSD_T1_diagnostic": 0.0145, "B3LYP-D4_zero_point_energy_kJ_per_mol": 177.0, "symmetry_number": 1, "searched": {"relaxations by the learned potential": 220, "constitutions ranked by DFT": 20, "forms that DFT began to relax": 9}, "other_forms": [{"form": "[As(H₃SiO₄)(OH)₅]⁻", "spin": "singlet", "shape": "octahedral", "donors": {"O of H₃SiO₄": 1, "OH": 5}, "the_ligands'_movable_protons_are_on": {"O": 3}, "free_energy_above_it_with_no_outer_waters_kJ_per_mol": {"ωB97M-V": 35.6, "PBE0-D3(BJ)": 42.9, "r²SCAN-D4": 28.7, "LC-ωPBE-D3(BJ)": 42.3}}], "B3LYP-D4_harmonic_wavenumbers_cm⁻¹": "33 58 171 177 194 218 230 257 265 287 298 322 326 350 378 415 562 655 678 787 818 829 839 900 912 933 943 1031 1133 3242 3738 3802 3809", "B3LYP-D4_atoms_Å": "As 0.000 0.000 0.000; O 0.837 -1.543 -0.332; Si 1.632 -2.557 0.690; O 3.051 -3.065 0.059; O 1.882 -1.778 2.104; O 0.686 -3.884 0.817; O -1.692 -0.455 -0.268; O 0.280 0.331 1.611; O 0.382 1.068 -1.195; H 1.341 -0.944 2.165; H 1.029 -4.664 1.278; H 3.801 -2.450 0.054; H -2.006 -1.033 0.450", "forms_compared_with_outer_waters": {"about": "Each is from its own search, and as DFT left it. Their free energies are by ωB97M-V and the learned potential's vibrations, and are unsure by about 10 kJ/mol. ", "forms": [{"form": "[AsO₂(H₃SiO₄)(OH)]⁻", "spin": "singlet", "shape": "tetrahedral", "donors": {"O of H₃SiO₄": 1, "OH": 1, "O": 2}, "the_ligands'_movable_protons_are_on": {"O": 3}, "free_energy_kJ_per_mol": 0}, {"form": "[As(H₃SiO₄)(OH)₅]⁻", "spin": "singlet", "shape": "octahedral", "donors": {"O of H₃SiO₄": 1, "OH": 5}, "the_ligands'_movable_protons_are_on": {"O": 3}, "free_energy_kJ_per_mol": 39}]}, "its_clusters_with_outer_waters": [{"hydrogen_bonds_given_to_the_outer_waters": 4, "hydrogen_bonds_taken_from_them": 8, "ωB97M-V_charge_on_them_e": -0.11, "B3LYP-D4_bonds_to_the_centre_Å": {"O of H₃SiO₄": [1.758], "O": [1.662, 1.667], "OH": [1.753]}, "ωB97M-V_chemical_potential_less_that_with_no_outer_waters_kJ_per_mol": -15.2}], "the_first_cluster's_B3LYP-D4_atoms_Å": "As 0.000 0.000 0.000; O 1.252 -1.022 0.693; Si 2.225 -2.316 0.453; O 3.330 -2.038 -0.711; O 2.994 -2.606 1.865; O 1.297 -3.573 -0.018; O -0.412 -0.755 -1.528; O -1.271 -0.044 1.078; O 0.675 1.481 -0.336; H 2.414 -2.597 2.686; H 1.698 -4.490 -0.009; H 3.892 -1.212 -0.641; H -0.800 -1.683 -1.379; O 1.569 3.213 -3.889; H 2.047 2.552 -3.329; H 1.436 2.768 -4.740; O 2.495 -5.949 0.072; H 1.952 -6.637 0.485; H 3.205 -5.746 0.733; O -0.495 -0.616 3.622; H -1.320 -0.808 4.093; H -0.771 -0.407 2.691; O 1.386 -2.545 3.962; H 0.918 -3.389 4.052; H 0.674 -1.867 3.818; O 2.677 1.378 -2.157; H 1.962 1.440 -1.468; H 2.473 0.523 -2.606; O -2.639 1.375 -3.173; H -1.929 1.976 -2.835; H -3.301 1.970 -3.555; O -0.661 3.001 -2.184; H -0.225 2.455 -1.483; H 0.048 3.130 -2.853; O -1.234 -3.186 -1.031; H -1.791 -3.022 -0.231; H -0.359 -3.457 -0.670; O 4.337 -5.044 1.892; H 5.227 -4.924 1.528; H 3.956 -4.137 1.941; O -2.648 -2.368 1.176; H -2.148 -1.508 1.169; H -2.370 -2.810 1.993; O 4.619 0.280 -0.578; H 4.003 0.780 -1.174; H 5.484 0.313 -1.012; O 1.938 -1.149 -3.067; H 1.062 -1.042 -2.639; H 2.476 -1.590 -2.379"}], "run_times": ["a search by a learned potential (OrbMol-v2, with a cheap continuum), with single points by B3LYP-D4 in C-PCM water in PySCF, 3 runs (3 to 13 atoms): 18 to 60 s each on 8 vCPUs (AMD EPYC, Intel Xeon).", "relaxation of the likeliest forms by B3LYP-D4 in C-PCM water, in PySCF, 2 runs (13 to 19 atoms): 96 to 407 s each on 8 vCPUs (AMD EPYC, Intel Xeon).", "a search by a learned potential (OrbMol-v2, with a cheap continuum), with single points and forces by B3LYP-D4 in C-PCM water in PySCF (13 atoms): 88 s on 8 vCPUs (AMD EPYC).", "relaxation of the likeliest forms by B3LYP-D4 in C-PCM water, in PySCF, 2 runs (3 to 9 atoms): 17 to 154 s each on 4 vCPUs (AMD EPYC).", "vibrations by B3LYP-D4 in C-PCM water, in PySCF, 3 runs (3 to 9 atoms): 5 to 172 s each on 4 vCPUs (AMD EPYC).", "def2-TZVPD single points in PySCF, in four functionals in SMD water, and in ωB97M-V also in C-PCM and a vacuum, 11 runs (3 to 19 atoms): 11 to 842 s each on 4 vCPUs (AMD EPYC, Intel Xeon).", "a search for forms with more bound waters by a learned potential (OrbMol-v2, with a cheap continuum), with single points by B3LYP-D4 in C-PCM water in PySCF (13 atoms): 39 s on 8 vCPUs (AMD EPYC).", "a search of outer waters by a learned potential (OrbMol-v2, with a cheap continuum), 8 runs (43 to 55 atoms): 589 to 1,196 s each on 32 vCPUs (AMD EPYC).", "relaxation with outer waters by B3LYP-D4 in C-PCM water, in PySCF, 8 runs (43 to 55 atoms): 324 to 1,207 s each on 16 vCPUs (AMD EPYC, Intel Xeon).", "vibrations with outer waters by B3LYP-D4 in C-PCM water, in PySCF, 8 runs (43 to 49 atoms): 1,294 to 1,950 s each on 32 vCPUs (AMD EPYC).", "def2-TZVPD single points in PySCF, in three functionals in SMD water, 7 runs (43 to 49 atoms): 516 to 1,148 s each on 16 vCPUs (AMD EPYC, Intel Xeon).", "a search by a learned potential (OrbMol-v2, with a cheap continuum), with single points and forces by B3LYP-D4 in C-PCM water in PySCF (19 atoms): 384 s on 16 vCPUs (AMD EPYC).", "vibrations by B3LYP-D4 in C-PCM water, in PySCF, 2 runs (13 to 19 atoms): 184 to 434 s each on 16 vCPUs (AMD EPYC, Intel Xeon).", "def2-TZVPD single points in PySCF, in three functionals in SMD water (55 atoms): 758 s on 32 vCPUs (AMD EPYC)."]}